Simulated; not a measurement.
{"formula": "CaY2Cu3", "space_group": "P4/mmm", "property": "surface energy and work function", "of": {"face": "(1 0 0)", "termination": "half a plane of Cu, with CaY2 at 1.74 Å beneath it as cut"}, "method": {"name": "r²SCAN on a slab", "program": "dft", "known_error": "In our r²SCAN tests, work functions were 0.2 eV too low on average and up to 0.7 (37 faces of 16 crystals), and five elements' mean surface energies within 21% of measurement; compounds' are untested."}, "notes": ["The surface stress is rough: in our test on one face of a metal, it went from 0.8 to 1.9 N/m with the mesh and the thickness.", "The cut leaves half of one plane on each side, and a face that ends in a whole plane can have very different values.", "The slab is bare and stoichiometric. A learned potential (PET-OMat) chose its cut and starting positions, from which r²SCAN relaxed it. A reconstruction may have been missed, and no other thickness was tried."], "values": {"surface_energy_J_per_m2": 1.23, "work_function_eV": 3.5, "tensile_surface_stress_averaged_over_directions_N_per_m": 0.5, "outer_atoms_move_out_from_slab_middle_A": {"Cu": {"least": -0.37, "greatest": -0.09}}}, "structure": {"cell": {"a": 3.485, "c": 10.494}, "sites": [["Ca", "1a", 0, 0, 0], ["Y", "2g", 0, 0, 0.335], ["Cu", "1d", 0.5, 0.5, 0.5], ["Cu", "2h", 0.5, 0.5, 0.186]], "relaxed_in": "r²SCAN", "starting_structure": "a calculated one from the Alexandria database", "slab": {"atoms": 48, "thickness_A": 13.9, "surface_cell": {"a": 3.48, "b": 20.99, "gamma": 90.0}}}, "ground_state": {"method": "r²SCAN", "program": "dft", "energy_above_hull_meV_per_atom": 51, "magnetic_order": "none"}, "notes_on_the_results": {"notes": ["The cut breaks 21.9 Y–Cu (2.92 to 3.01 Å), 10.9 Ca–Cu (3.14 Å), 8.2 Cu–Cu (3.48 Å), 5.5 Y–Y (3.48 Å) and 2.7 Ca–Ca (3.48 Å) bonds per nm², for the two new faces together.", "Another cut of this face gives 1.26 J/m², as the mean of its two sides."]}, "run_times": {"this_property": ["The learned potential PET-OMat, first guess at the structure, which DFT may not use (6 atoms): 6 s on 4 vCPUs (AMD EPYC).", "The learned potential PET-OMat, screening and relaxations of candidate slabs, 3 runs (at most 112 atoms): from 32 s (1 face) to 3.8 min (14 faces) on 16 vCPUs, summing to 5.3 min.", "r²SCAN relaxation in a fixed cell, 4 runs (cell with vacuum): from 13 s (12 atoms, 64 k-points, 4 steps) to 2.0 min (48 atoms, 22 k-points, 6 steps) on 16 vCPUs (Intel Xeon), summing to 5.0 min.", "r²SCAN relaxation in a fixed cell (6 atoms, 121 k-points, cell with vacuum, 3 steps): 16 s on 4 vCPUs (Intel Xeon).", "r²SCAN single point, 5 runs: from 17 s (12 atoms, 847 k-points) to 1.8 min (48 atoms, 48 k-points, cell with vacuum) on 16 vCPUs (Intel Xeon), summing to 5.3 min.", "r²SCAN single point, 5 runs: from 14 s (6 atoms, 1,792 k-points) to 84 s (6 atoms, 1,728 k-points) on 4 vCPUs (Intel Xeon), summing to 3.7 min.", "Together these used 4.4 vCPU-hours.", "These runs were for 5 cuts of its faces together."]}}